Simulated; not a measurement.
{"formula": "Ca2CuSn3", "space_group": "Pmm2", "property": "optical response and colour of a metal", "method": {"name": "r²SCAN", "program": "dft", "known_error": "In our tests on 21 metals, its reflectance near 633 nm missed the measured one by 4 percentage points in the median, but by 19 to 28 in copper, TiN and AuAl₂, and in an earlier test by 38 in VN."}, "notes": ["The spectrum is that of independent particles, without local fields or spin–orbit coupling. The free electrons' damping isn't calculated, but taken as 0.1 eV. The transitions between bands are smeared by 0.1 eV, and their lifetimes, which would smooth peaks and dips, are left out.", "A reflectance is a flat surface's at normal incidence, and the colour is that of its mirror reflection in daylight. They and ε are means over polarisations. The film is free-standing and has that mean ε, and the sunlight is AM1.5G. The sphere is far smaller than the wavelength, and a value for a range is a mean over photon energy. The dip is the lowest clear local minimum from 390 to 750 nm, and its place is only rough.", "The lowest plasmon is taken as the first energy at which ε₁ rises through zero with an ε₂ under 2, or under 5 if that zero is sharp. The strongest peak of energy loss can lie far higher. Over 8 eV ε₁ often grazes zero, so the plasmon can be many eV wide, and another zero could have counted. Its energy hasn't been tested against measurement."], "values": {"unscreened_plasma_energy_of_free_electrons_eV": 3.12, "least_unscreened_plasma_energy_over_polarisations_eV": 2.82, "polarisation_of_plasmon_and_onset": "along a", "lowest_plasmon_eV": 12.56, "interband_onset_eV": null, "reflectance_percent": {"450 nm": 47, "550 nm": 52, "633 nm": 46, "650 nm": 46}, "permittivity_at_633_nm": {"ε1": 6.7, "ε2": 23}, "dip_in_reflectance": {"wavelength_nm": 460, "reflectance_percent": 47}, "interband_ε2": {"0.5 eV": 17, "0.75 eV": 19, "1 eV": 12, "1.25 eV": 16, "1.5 eV": 13, "2 eV": 23, "3 eV": 14, "5 eV": 6.6}, "colour_CIELAB": {"L*": 76, "a*": -5, "b*": 2, "C*": 6}, "sunlight_absorbed_by_an_opaque_piece_percent": 52, "daylight_through_a_10_nm_film_percent": 21, "width_of_hyperbolic_range_eV": 0.05, "absorption_of_a_small_sphere_in_water_um2_per_um3": {"400 to 700 nm": 11, "700 to 1350 nm": 7.5}, "mean_interband_ε2_from_800_to_2500_nm": 15}, "structure": {"cell": {"a": 4.518, "b": 4.553, "c": 7.895}, "sites": [["Ca", "1a", 0, 0, 0], ["Ca", "1b", 0, 0.5, 0.4799], ["Cu", "1c", 0.5, 0, 0.2998], ["Sn", "1c", 0.5, 0, 0.6153], ["Sn", "1d", 0.5, 0.5, 0.1769], ["Sn", "1d", 0.5, 0.5, 0.8232]], "relaxed_in": "r²SCAN", "starting_structure": "a calculated one from the Alexandria database"}, "ground_state": {"method": "r²SCAN", "program": "dft", "energy_above_hull_meV_per_atom": 81, "magnetic_order": "none"}, "notes_on_the_results": {"notes": ["The free electrons' plasma energy is 3.12 eV (3.5 along a, 2.8 along b and 3.0 along c). The plasmon is given for light polarised along a, where the crystal conducts best. That polarisation's ε₁ first rises through zero at 1.33 eV, but with an ε₂ of 3.9 that is too damped to count as a plasmon. With such a loss a zero counts only if its width is under a fifth of its energy, and this one's width is 0.54 eV. The lowest zero that is sharp, or has little loss, is the plasmon at 12.56 eV.", "Up to 8 eV, the mean ε₂ of the transitions between bands has local peaks of 21 at 0.6 eV and 24 at 1.9 eV. For light polarised along a, the ε₂ of the transitions between bands is already over 1 at 0.3 eV, the lowest energy that is looked at, so no onset is given. A clear window, in which it stays under 1 just above the plasmon, is looked for only where the plasmon lies under 5 eV.", "At 633 nm, by axis, ε is 6.2 + 3.4i along a, 12 + 25i along b and 2.0 + 41i along c. Depending on the polarisation, it reflects 22% along a, 52% along b and 64% along c, a contrast of 42 points.", "Between 0.5 and 5 eV, a small sphere of it in water absorbs with its most prominent peak at 1.22 eV, where its cross-section for each volume is 10 μm² per μm³ and ε is −1.7 + 4.5i for the polarisation that absorbs most. By 5 eV that cross-section has risen further, to 75. The sphere's plasmon needs ε₁ near −3.5 and a small ε₂.", "From 0.97 eV to 1.02 eV the crystal is hyperbolic: ε₁ is negative for one polarisation and positive for another, and in both larger in size than ε₂. The loss matters least at 0.98 eV, where ε is −7.5 + 6.6i along a, 14 + 13i along b and 14 + 20i along c. Its lower end is set by the positive ε₁, and just beyond it ε is 13 + 13i along b. Its upper end is set by the negative ε₁, and just beyond it ε is −5.9 + 5.9i along a."]}, "run_times": {"this_property": ["r²SCAN single point with independent-particle optics (6 atoms, 392 k-points, 196-point k-mesh for the optics, 97 bands, k·p interpolation between the k-points): 60 s on 4 vCPUs (Intel Xeon)."]}}